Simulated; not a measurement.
{"formula": "Rb3Tl3SrBr8", "space_group": "R-3m", "property": "effective masses", "method": {"name": "r²SCAN+rVV10 without spin–orbit coupling or phonons, as the bare bands' conductivity masses, averaged over each edge's carriers at 300 K", "program": "The DFT code and BoltzTraP2 26.3.1", "known_error": "Without spin–orbit coupling, masses in compounds of Tl, Pb, Bi, Po or At can be far off, and in our tests on two lead chalcogenides were about four times the measured ones or more."}, "notes": ["A carrier's mass is the harmonic mean over directions.", "The distance to the next band is the least at one k-point, among the states within 0.1 eV of the edge.", "Spin–orbit coupling on its heavy atoms can change the masses markedly.", "Coordinates of k are in the reciprocal axes of the conventional cell.", "The remaining notes are on the crystal's structure and ground state.", "Without spin–orbit coupling, the gap in r²SCAN+rVV10 of a halide of Tl or Pb is typically about 10% too narrow.", "With spin–orbit coupling a gap in r²SCAN+rVV10 is usually too narrow, so it needn't be nearer the real one than the gap without."], "values": {"electron_mass_mₑ": 0.57, "electron_masses_by_direction_mₑ": {"in the ab plane": 0.47, "along c": 1.0}, "electron_density_of_states_mass_mₑ": 0.58, "effective_density_of_conduction_states_at_300_K_per_cm3": 1.1e+19, "conduction_bottom_at": "zone-boundary point k = (0, 0, 1.5)", "distance_to_the_next_conduction_band_eV": 0.35, "hole_mass_mₑ": 2.0, "hole_masses_by_direction_mₑ": {"in the ab plane": 1.6, "along c": 4.5}, "hole_density_of_states_mass_mₑ": 5.1, "effective_density_of_valence_states_at_300_K_per_cm3": 2.9e+20, "valence_top_at": "zone-boundary point k = (0.5, 0, 0.5)", "distance_to_the_next_valence_band_eV": 0.0}, "structure": {"cell": {"a": 9.384, "c": 23.75}, "sites": [["Rb", "9d", 0.5, 0, 0.5], ["Tl", "9e", 0.5, 0, 0], ["Sr", "3a", 0, 0, 0], ["Br", "6c", 0, 0, 0.2522], ["Br", "18h", 0.1531, 0.8469, 0.0741]], "relaxed_in": "r²SCAN+rVV10", "starting_structure": "a calculated one from the Alexandria database"}, "ground_state": {"method": "r²SCAN+rVV10", "program": "dft", "energy_above_hull_meV_per_atom": 40, "magnetic_order": "none"}, "run_times": {"this_property": ["r²SCAN+rVV10 single point with band energies, 5 runs (15 atoms, 16 k-points): from 6 s (bands at 16 k-points) to 1.8 min (bands at 320 k-points) on 16 vCPUs, summing to 3.4 min.", "BoltzTraP2, band interpolation and Boltzmann transport (15 atoms, 5 bands, 336 irreducible k-points): 8 s on 4 vCPUs (AMD EPYC).", "Together these used 55 vCPU-minutes."]}}